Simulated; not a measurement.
{"formula": "SrYb(CN2)Cl2", "space_group": "Cm", "property": "spin–orbit splittings at the band edges", "method": {"name": "r²SCAN with spin–orbit coupling", "program": "dft", "known_error": "In our tests on 11 semiconductors with no atom heavier than tellurium, r²SCAN's split-off energies were typically 5% under the measured ones (in Carrier and Wei, arXiv:cond-mat/0403409), while its gaps are usually too narrow, and its spin splittings have had only one test against measurement (Sakano et al., arXiv:1205.3005)."}, "notes": ["The bands, and so the gap, were made self-consistent with spin–orbit coupling, with no atom moved.", "Coordinates of k are in the reciprocal axes of the conventional cell.", "The remaining notes are on the crystal's structure and ground state.", "r²SCAN binds trivalent Yb too weakly, by about 0.6 eV for each Yb atom beyond its usual error, and divalent YbCl₂ by 0.4, in our tests against measurement.", "r²SCAN puts ytterbium's filled 4f states too high, so the real gap may be much wider than r²SCAN's.", "With spin–orbit coupling a gap in r²SCAN is usually too narrow, so it needn't be nearer the real one than the gap without."], "structure": {"cell": {"a": 9.501, "b": 4.101, "c": 7.108, "beta": 98.28}, "sites": [["Sr", "2a", 0, 0, 0], ["Yb", "2a", 0.3675, 0, 0.5423], ["C", "2a", 0.6816, 0, 0.7556], ["N", "2a", 0.5645, 0, 0.8098], ["N", "2a", 0.7986, 0, 0.7005], ["Cl", "2a", 0.0551, 0, 0.4266], ["Cl", "2a", 0.3114, 0, 0.1336]], "relaxed_in": "r²SCAN", "starting_structure": "a calculated one from the Open Quantum Materials Database"}, "values": {"r²SCAN_gap_without_the_coupling_eV": 0.94, "r²SCAN_gap_with_the_coupling_eV": 0.49, "valence_top_at": "near k = (0.96, 0.13, 0)", "conduction_bottom_at": "Γ", "valence_spin_splitting_meV": 15, "valence_spin_splitting_coefficient_α_eV_Å": "under 0.05", "conduction_spin_splitting_meV": 0, "conduction_spin_splitting_coefficient_α_eV_Å": "under 0.05"}, "ground_state": {"method": "r²SCAN", "program": "dft", "energy_above_hull_meV_per_atom": 24, "magnetic_order": "none"}, "notes_on_the_results": {"notes": ["Without the coupling, neither edge is a threefold level that lies clear of the other bands, so no split-off energy is given.", "Spins at the valence edge: the band's two branches lie 15 meV apart. The edge lies 0.194 Å⁻¹ from the zone-boundary point k = (1, 0, 0), where time reversal makes them meet, and 4.6 meV higher than the band there. Near that point they have no splitting that is linear in k, or one with a coefficient under 0.05 eV Å. The fit gives about 0.049, which is too small to be resolved here.", "Spins at the conduction edge: the band's two branches lie within 1 meV of each other. Near Γ they have no splitting that is linear in k, or one with a coefficient under 0.05 eV Å. The fit gives about 0.021, which is too small to be resolved here."]}, "run_times": {"this_property": ["r²SCAN+SOC single point with band energies (7 atoms, 108 k-points, with a search for the band edges over many further k-points): 55 s on 16 vCPUs (Intel Xeon)."]}}